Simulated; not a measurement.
{"formula": "MoS2", "space_group": "P6_3/mmc", "property": "point defect", "of": {"defect": "Zr on Mo's site"}, "method": {"name": "r²SCAN+rVV10 supercell at one k-point, searched from several starting structures in PBEsol, corrected for its size, and set against HSE06's band edges, with the energies of the states that are stable or nearly so from a larger supercell of 114 atoms", "program": "VASP 6.6.1, with our DFT code for the band edges and the permittivity, and pydefect 0.10.1 for the correction", "known_error": "Twenty-nine levels of Ti to Cu, nearly all in tetrahedral semiconductors, were 0.2 eV from measured ones on average, but both in gaps of over 3.5 eV were 0.8 too high; formation energies were 0.5 eV off for Schottky and Frenkel pairs, nearly all in halides, and a like calculation of neutral oxygen vacancies was 0.8 eV off; those tests had no larger supercell and no 4d or 5d guest."}, "notes": ["Charges from +2 to −2 were calculated, in a supercell of 54 atoms whose images lie 9.5 Å apart. There, at one mean-value k-point, away from Γ, VASP relaxed 20 defect structures with PBEsol, and then, with r²SCAN+rVV10, the best at each charge that the defect held. A relaxation stops, often at its first step in the second functional, once it is predicted to gain under 4 meV more in the first or 8 meV in the second, and that gain is counted. One that runs out of steps may have up to 50 meV left. The size correction (after Kumagai and Oba) uses a static permittivity of 5.8 to 14.8 by axis.", "Where Zr has a partly filled d or f shell, its levels are less sure, since r²SCAN misplaces such a shell."], "caution": "Some of these results are doubtful; see the notes after them.", "structure": {"cell": {"a": 3.173, "c": 12.435}, "sites": [["Mo", "2c", "1/3", "2/3", 0.25], ["S", "4f", "1/3", "2/3", 0.6249]], "relaxed_in": "r²SCAN+rVV10", "starting_structure": "a measured one from the Crystallography Open Database"}, "values": {"host_band_gap_eV": 1.47, "stable_charges": [0, -1, -2], "transition_levels": [{"charges": "0/-1", "above_valence_band_eV": 0.35, "below_conduction_band_eV": 1.13}, {"charges": "-1/-2", "above_valence_band_eV": 0.77, "below_conduction_band_eV": 0.7}], "formation_energy_with_fermi_level_at_valence_band_top_eV": {"+1": 2.51, "0": 1.65, "-1": 2.0, "-2": 2.77}, "formation_energy_with_fermi_level_in_mid_gap_eV": 1.26, "growth_for_these_energies": {"favours_the_defect": "most", "chemical_potentials_from_elements_at_0_K_eV": {"Zr": -2.79, "Mo": -0.38}, "in_equilibrium_with": ["solid ZrS₂ from the Materials Project"]}, "unpaired_electrons": {"0": 0, "-1": 1, "-2": 0}, "capture_of_a_carrier": {"charge_before": -2, "captures": "hole", "zero_phonon_line_eV": 0.77, "relaxation_energy_eV": 0.01, "mean_phonon_energy_meV": null, "huang_rhys_factor": null, "classical_barrier_to_nonradiative_capture_eV": null, "emission_peak_if_radiative_eV": 0.76, "emission_width_at_300_K_eV": 0.06}}, "ground_state": {"method": "r²SCAN+rVV10", "program": "our DFT code", "energy_above_hull_meV_per_atom": 0, "magnetic_order": "none"}, "notes_on_the_results": {"notes": ["Aligned by the mean electrostatic potential, HSE06's valence-band top lies 0.28 eV below r²SCAN+rVV10's, and its conduction-band bottom 0.18 eV above r²SCAN+rVV10's, whose gap is 1.02 eV with the supercell's settings. Unless it is said below, a deep level stays put while those edges move, so its depth changes by that edge's shift.", "With r²SCAN+rVV10, VASP also relaxed the states that are stable or nearly so in a larger supercell, of 114 atoms whose images lie 13.8 Å apart, and corrected them likewise. That changed their energies by −0.16 eV at 0, −0.16 eV at −1 and −0.19 eV at −2. The results include those changes, while the structures, the relaxation that follows a capture and any other state's energy are the first cell's. Counting from the valence-band top, the first cell alone gave (0/−1) at 0.35 eV; (−1/−2) at 0.80 eV. A still larger cell might move the formation energy by up to as much again, either way.", "At a charge of 0, it has 6 S at 2.50 Å, where Mo had 6 S at 2.40 Å. At a charge of −1, with one unpaired electron and 76% of the atoms' spin on six Mo and one Zr, it has 6 S at 2.50 Å, where Mo had 6 S at 2.40 Å. At a charge of −2, it has 6 S at 2.51 Å, where Mo had 6 S at 2.40 Å.", "At a charge of −2 the defect can capture a hole from the valence-band top, which frees 0.77 eV. The atoms then move, by 0.3 amu^½ Å in mass-weighted distance, and give 0.01 eV to phonons, so the emission peaks at 0.76 eV. They relax too little within the cell for the phonons' energy to be told from noise, but by a classical estimate the band is 0.06 eV wide at half its height at 300 K. The two states' parabolas cross 13.2 eV up, which is the classical barrier to capture without light. Any error in HSE06's gap passes into these energies. This isn't the light of a transition within Zr's own d or f shells, which wasn't calculated. With so little relaxation the barrier can't be told from noise either. In our tests in GaN, this method's emission peaks were 0.15 to 0.9 eV too low.", "With the Fermi level less than 0.09 eV below the conduction-band bottom its energy is below zero, so it would form until it had pushed the Fermi level back.", "At a charge of +1, where it isn't stable, the last carriers may be the band's own, which only so small a cell holds near the defect. Each charge's spin was chosen at a k-point that splits degenerate levels, and in PBEsol unless another came close there, so a higher one may be the true one. An electron that might trap itself beside it wasn't sought. Only the nearest neighbours are listed, so longer bonds may be left out.", "The functionals r²SCAN+rVV10 and HSE06 agree that this defect can turn negative (an acceptor level), and that it is stable at a charge of 0, −1 and −2. A level counts here however deep it is, and needn't dope the crystal. Of the levels that can be compared, (0/−1) differs most: r²SCAN+rVV10 and HSE06 put it 24% and 18% of the way up their gaps, and differ by 6% of the gap. These results aren't independent: the hybrid starts from r²SCAN+rVV10's structures and spins and tries no other charge, and r²SCAN+rVV10 takes HSE06's band edges. The defect wasn't calculated in DD-RSH-CAM.", "Across a series of dopants on Mo's site in this crystal, r²SCAN+rVV10, HSE06 and DD-RSH-CAM agree on the trend of the levels that all three give as values. Among 20 dopants, 224 pairs of those levels have the same charges and lie at least 5% of the gap apart in some functional, and all three put 224 of these pairs in the same order. That leaves out any level that one of them doesn't settle, on which they may agree less. On whether a dopant can turn positive, negative, both or neither anywhere in the gap, they agree for 19 of the 20 whose stable charges all three give.", "The remaining notes are on the crystal's structure and ground state.", "At its size, the gap in r²SCAN+rVV10 is typically 20 to 40% too narrow, by our tests, and can be under half the real one."]}, "run_times": {"this_property": ["Our DFT code, r²SCAN single point, 2 runs (6 atoms): 4 s (98 k-points) and 9 s (432 k-points) on 4 vCPUs (Intel Xeon).", "Our DFT code, r²SCAN single point with band energies, 4 runs (6 atoms): from 7 s (98 k-points, bands at 8 k-points) to 11 s (98 k-points, bands at 79 k-points) on 4 vCPUs (Intel Xeon), summing to 34 s.", "Our DFT code, HSE06 single point with band energies (6 atoms, 243 k-points, bands at 4 k-points): 47 s on 16 vCPUs (Intel Xeon).", "Our DFT code, r²SCAN DFPT Γ-point phonons, permittivity and Born charges with their ground state (6 atoms, 243 k-points, further k-points of its own for the field's response): 12 s on 16 vCPUs (Intel Xeon).", "pydefect, finite-size charge corrections, 24 runs: 1 to 4 s each on 4 vCPUs (AMD EPYC), summing to 62 s.", "Its runs, timed or not, include those on the perfect crystal, and any on an element, but not those behind its hull of competing phases."]}}